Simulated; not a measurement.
{"formula": "NiO", "space_group": "Fm-3m", "property": "core-level shift in X-ray photoemission", "of": {"line": "Ni 2p", "reference": "NiAl, in space group 221"}, "method": {"name": "r²SCAN without a U or spin–orbit coupling, with a core electron taken out of one atom in a supercell of 64 atoms, and the valence electrons relaxed (ΔSCF). Our own script subtracts the reference crystal's result", "program": "VASP 6.6.1, with our DFT code and pydefect 0.10.1 for a charged supercell's images", "known_error": "Our only tests on magnets were ten lines of Fe, Co, Ni, NiO, Co₃Sn₂S₂, CuBi₂O₄ and VN (to which r²SCAN gives moments), of which divalent Cu's lay 1.5 eV below the measured one, and the others from 0.7 below to 0.4 above, while in ionic oxides without moments most lines were about 1 eV too high."}, "notes": ["The hole leaves the supercell charged. The screening part includes a correction of +0.42 eV for its periodic images, with the electrons' permittivity of 5.8 that our DFT code gives in PBEsol+U.", "Counted from the valence band's top, as the known error's measurements of such crystals are too, a shift tells as much of that top as of the atom's charge. Counted from the Fermi level, as most spectra are, the line would lie higher by up to that top's real distance from the conduction band. The top is r²SCAN's, whose error differs between kinds of state, so a small shift between two crystals with unlike tops may be the functional's.", "A positive shift is a higher binding energy than the reference's. The initial-state part is from the level's depth in the ground state, and the screening part is positive where the hole is screened less well than in the reference. Satellites, vibrations and surfaces are left out.", "The level's depth is from the crystal's own cell, and the screening part from two runs of the supercell with the same settings, with the hole and without. There the hole's atom is a species of its own, and the others may have softer PAW files.", "The reference was calculated at its measured structure.", "The remaining notes are on the crystal's structure and ground state.", "In our tests on oxides of divalent Mn or Ni, the gap in r²SCAN with a U was mostly too narrow, by up to 1.8 eV.", "r²SCAN+U can choose the wrong magnetic order, or give one to a crystal that really has none."], "caution": "The crystal's structure or ground state is in some doubt; see the notes after the results.", "values": {"binding_energy_from_the_valence_band_top_eV": 853.09, "binding_energy_shift_eV": 0.29, "initial_state_part_eV": -0.76, "screening_part_eV": 1.05, "counted_from": "the valence band's top", "reference_counted_from": "the Fermi level"}, "structure": {"cell": {"a": 4.183}, "sites": [["Ni", "4a", 0, 0, 0], ["O", "4b", 0.5, 0.5, 0.5]], "relaxed_in": "r²SCAN+U (U = 2.4 eV on Ni)", "starting_structure": "a measured one from the Crystallography Open Database"}, "ground_state": {"method": "r²SCAN+U", "program": "our DFT code", "energy_above_hull_meV_per_atom": 0, "magnetic_order": "antiferromagnetic"}, "notes_on_the_results": {"notes": ["The spins were started in the crystal's antiferromagnetic order, but without its U. The reference, NiAl, is calculated with no moments allowed, so any shift includes what the moments themselves do. The calculated moment on Ni, if it is real, would split the line into a multiplet. That is left out, since the level is averaged over both spins, so a spectrum's tallest peak may lie elsewhere. The hole changes its atom's valence moment from 1.6 to 0.7 μB. A real line then has satellites, and this is the energy of its best screened part.", "The remaining notes are on the crystal's structure and ground state.", "The lowest calculated mixture of competing phases rests on the fitted energy of Ni, with which that metal's compounds are usually off by 0.1 eV for each of its atoms, and seldom by over 0.3. Alloys and other metal-rich compounds of Ni are left out in r²SCAN+U, and one of them might lower the mixture."]}, "run_times": {"this_property": ["Our DFT code, PBEsol+U DFPT permittivity and Born charges with their ground state (4 atoms, 500 k-points, 600-point k-mesh for the field's response in a reduced basis, spin-polarised): 97 s on 4 vCPUs (AMD EPYC).", "pydefect, image-charge correction: 2 s on 4 vCPUs (AMD EPYC).", "Its runs, timed or not, include those on its reference."]}}